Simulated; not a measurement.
{"property": "binding energies and charge levels of a defect pair", "host": "monoclinic HfO₂", "formula": "HfO2", "space_group": "P2_1/c", "defect": "In on a site of Hf next to Ta on a site of Hf", "symbol": "In_Hf–Ta_Hf", "method": "The defects' values and the gaps are calculated by DFT, and not measured. The main ones are the hybrid HSE06's, with PBE0's and r²SCAN's beside them where those were obtained. The program is the DFT code, a plane-wave PAW code, at 420 eV, with one mean-value k-point in each supercell. In every functional the cell is held at r²SCAN's lattice, and the host's sites and the distances between them are r²SCAN's. At each charge r²SCAN relaxed many starts in the small cell (sites, bonds made or broken, spins and random moves), and the best of those in the main cell. HSE06 then relaxed the best few at the charges that might be stable, with further starts where a carrier might settle on one atom. PBE0, whose gap is wider, relaxed HSE06's lowest states again. Charged cells have Kumagai and Oba's correction (Phys. Rev. B 89, 195205), by our own code, with the static permittivity. Band edges are the perfect crystal's in the same functional, a hybrid's from a coarse mesh plus r²SCAN's change to a fine one, and they aren't shifted to the measured gap. As a check of the size, r²SCAN's lowest structures were relaxed again in the large cell. There is no spin–orbit coupling, dispersion term or vibrational energy. Each run's spin is collinear and fixed. Open shells with no net spin were tried only on dangling bonds in a covalent crystal, or where some moments had turned over by themselves. Holes on separate anions were mostly tried only with parallel spins, so their net spin is undecided.", "known_error": "Against 60 measured levels of pairs, most of them in Si and none a deep one in an oxide, this method's HSE06 missed by 0.09 eV on average and by at most 0.42, so close levels or spins may be in the wrong order, and 14 of the 60 came out metastable or at or beyond a band's edge. Against 18 measured binding energies HSE06 missed by 0.21 eV on average and by at most 0.74, nearly always binding too strongly. Other functionals' values weren't checked against measurements. Levels in wide-gap oxides and nitrides are probably less sure, since they move with the share of exact exchange. The large cell moved about 95% of r²SCAN's levels and bindings by 0.09 eV or less, though it tends to move a layered host's further. Searching 61 defects again, with three times the random moves, found a lower state in HSE06 for 5 of them, by 0.2 to 0.5 eV, and at 7 of 183 stable charges.", "definitions": "The two parts are nearest neighbours of their kinds of site, and an interstitial lies beside its partner or on an atom beside it. A binding energy is the separate parts' energy less the pair's, so it's positive where they attract. At a fixed charge the parts share it in the cheapest way that their counted states allow, which may leave a hole (h⁺) or an electron (e⁻) to the crystal. At a given Fermi level each has its own stable charge, and electrons come and go at that level. A neutral defect is the lowest of its neutral state and its charged ones with their carriers given to the crystal, at the band's edge or self-trapped. Each charge has the lowest sites, shape and spin that were found for it, so a level may join states on unlike sites. Levels are thermodynamic. Stable charges, structures and unlabelled values are HSE06's. A level at or just beyond an edge is of a localised state, and may lie inside the real gap, above all where HSE06's is too narrow. Another functional's values are for the same charges, from its own valence band, and may lie outside its own gap. They're left out where no such state was obtained in it, or its lowest isn't counted. A state isn't counted if a carrier has over 30% of its weight spread on the far half of the atoms, so shallow, hydrogen-like levels are missing, and such a donor or acceptor shows as charged across the gap. Nor is one in which the host breaks down at an extreme charge, by joining its anions with more holes than the parts bring or by further atoms leaving their sites, though most that have a milder charge's shape do count, as do most pairs with v_O at +2. Such states weren't searched in full. A state's energy is its cell's less the perfect cell's, with its electrons exchanged at the valence band's top and no reservoir for its atoms. Its nearest atoms are in Å from its middle. An atom's moment is the spin in its share of the cell, which can be a neighbour's dangling bond's. A small v is a vacancy.", "notes_with_values_in_HSE06_unless_they_name_another_method": ["Some of these results are doubtful; see the notes after them."], "band_gap_eV": {"HSE06": 5.69, "PBE0": 6.45, "r2SCAN": 4.59}, "binding_energies": {"at_fixed_charge": [{"reaction": "In_Hf(0) + Ta_Hf(+1) → In_Hf–Ta_Hf(+1)", "binding_eV": {"HSE06": 0.08, "PBE0": 0.09}}, {"reaction": "In_Hf(-1) + Ta_Hf(+1) → In_Hf–Ta_Hf(0)", "binding_eV": {"HSE06": 0.31, "PBE0": 0.31, "r2SCAN": 0.3, "r2SCAN_in_the_large_cell": 0.3}}, {"reaction": "In_Hf(-1) + Ta_Hf(0) → In_Hf–Ta_Hf(-1)", "binding_eV": {"HSE06": 0.09, "PBE0": 0.09, "r2SCAN": 0.1, "r2SCAN_in_the_large_cell": 0.09}}, {"reaction": "In_Hf(-1) + Ta_Hf(-1) → In_Hf–Ta_Hf(-2)", "binding_eV": {"HSE06": -0.12, "PBE0": -0.13, "r2SCAN": -0.1, "r2SCAN_in_the_large_cell": -0.11}}], "by_fermi_level_in_HSE06": [{"fermi_level": "the host's own trapped hole's", "reaction": "In_Hf(+1) + Ta_Hf(+1) + e⁻ → In_Hf–Ta_Hf(+1)", "doubt": "Undecided, since in HSE06 it would move by -0.8 eV with the rearranged states that aren't counted.", "binding_eV": {"HSE06": -0.16}}, {"fermi_level": "mid-gap", "reaction": "In_Hf(-1) + Ta_Hf(+1) → In_Hf–Ta_Hf(0)", "binding_eV": {"HSE06": 0.31}}, {"fermi_level": "the conduction band's bottom", "reaction": "In_Hf(-1) + Ta_Hf(-1) → In_Hf–Ta_Hf(-2)", "binding_eV": {"HSE06": -0.12}}], "between_neutral_defects_in_HSE06": {"binding_eV": {"HSE06": 4.29}, "with_their_carriers_in_the_crystal": []}, "further_apart_in_r2SCAN": {"charge": 0, "about": "Some pairings beyond nearest neighbours, on the nearest pair's kinds of site, each relaxed once at its spin, with no search. A negative energy means that it's bound more strongly.", "pairings": [{"sites_apart_Å": 4.54, "energy_above_the_nearest_pair_eV": {"r2SCAN": 0.15}}]}}, "stable_charges_in_HSE06": [1, 0, -1, -2], "charge_transition_levels": [{"transition": "(+1/0)", "above_valence_band_eV": {"HSE06": 0.34, "PBE0": 0.72}, "below_conduction_band_in_HSE06_eV": 5.35}, {"transition": "(0/-1)", "above_valence_band_eV": {"HSE06": 4.77, "PBE0": 5.17, "r2SCAN": 4.07, "r2SCAN_in_the_large_cell": 4.07}, "below_conduction_band_in_HSE06_eV": 0.91}, {"transition": "(-1/-2)", "above_valence_band_eV": {"HSE06": 5.39, "PBE0": 5.8, "r2SCAN": 4.54, "r2SCAN_in_the_large_cell": 4.55}, "below_conduction_band_in_HSE06_eV": 0.3}], "parts_alone": {"In_Hf": {"stable_charges_in_HSE06": [1, 0, -1], "charge_transition_levels": [{"transition": "(+1/0)", "above_valence_band_eV": {"HSE06": 0.35, "PBE0": 0.73}, "below_conduction_band_in_HSE06_eV": 5.34}, {"transition": "(0/-1)", "above_valence_band_eV": {"HSE06": 0.57, "PBE0": 0.95, "r2SCAN": 0.09, "r2SCAN_in_the_large_cell": 0.07}, "below_conduction_band_in_HSE06_eV": 5.11}]}, "Ta_Hf": {"stable_charges_in_HSE06": [1, 0, -1], "charge_transition_levels": [{"transition": "(+1/0)", "above_valence_band_eV": {"HSE06": 4.55, "PBE0": 4.95, "r2SCAN": 3.86, "r2SCAN_in_the_large_cell": 3.86}, "below_conduction_band_in_HSE06_eV": 1.13}, {"transition": "(0/-1)", "above_valence_band_eV": {"HSE06": 5.18, "PBE0": 5.58, "r2SCAN": 4.34, "r2SCAN_in_the_large_cell": 4.34}, "below_conduction_band_in_HSE06_eV": 0.51}]}}, "states": [{"method": "HSE06", "charge": 1, "stable_for_fermi_levels_eV": [0.0, 0.34], "net_spin_μB": 1, "structure": "One In lies on a 7-fold site of Hf, with 7 O at 2.10 to 2.37 Å. One Ta lies on a 7-fold site of Hf, with 7 O at 1.93 to 2.24 Å. Those two atoms are 3.31 Å apart. Its largest moments, in μB, are 0.84 on O.", "energy_eV": {"HSE06": 15916.271}, "of_which_Kumagai_Oba_correction_eV": -0.079, "nearest_atoms": ["In -1.25 0.16 -1.07", "Ta 1.25 -0.16 1.07", "O -0.32 0.94 0.85", "O 0.11 -1.58 1.74", "O 0.62 -0.75 -0.77", "O 1.89 1.26 2.42", "O 2.79 -1.22 0.15", "O -1.90 -1.23 -2.55", "O -2.75 1.40 -0.09", "O -2.33 -1.33 0.12", "O 2.36 -1.17 2.67", "O 0.03 1.78 -1.84", "O 2.34 1.40 -0.12", "O -2.33 1.37 -2.80"], "next_state_found": {"method": "HSE06", "higher_by_eV": {"HSE06": 0.08}, "net_spin_μB": 1, "structure": "One In lies on a 7-fold site of Hf, with 7 O at 2.09 to 2.50 Å. One Ta lies on a 7-fold site of Hf, with 7 O at 1.95 to 2.20 Å. Those two atoms are 3.45 Å apart. Its largest moments, in μB, are 0.58 on O and 0.34 on O."}}, {"method": "HSE06", "charge": 0, "stable_for_fermi_levels_eV": [0.34, 4.77], "net_spin_μB": 0, "structure": "One In lies on a 7-fold site of Hf, with 7 O at 2.10 to 2.38 Å. One Ta lies on a 7-fold site of Hf, with 7 O at 1.92 to 2.22 Å. Those two atoms are 3.30 Å apart.", "energy_eV": {"HSE06": 15916.612}, "of_which_Kumagai_Oba_correction_eV": 0, "nearest_atoms": ["In -1.22 0.20 -1.10", "Ta 1.22 -0.20 1.10", "O -0.36 0.88 0.91", "O 0.08 -1.63 1.77", "O 0.58 -0.83 -0.72", "O 1.86 1.24 2.44", "O -0.07 1.80 -1.83", "O 2.78 -1.26 0.17", "O -1.92 -1.24 -2.54", "O 2.32 -1.19 2.69", "O -2.78 1.38 -0.07", "O 2.28 1.33 -0.10", "O -2.35 -1.34 0.12", "O -2.43 1.35 -2.80"], "next_state_found": {"method": "HSE06", "higher_by_eV": {"HSE06": 0.04}, "net_spin_μB": 0, "structure": "One In lies on a 7-fold site of Hf, with 7 O at 2.09 to 2.45 Å. One Ta lies on a 7-fold site of Hf, with 7 O at 1.95 to 2.21 Å. Those two atoms are 3.59 Å apart."}}, {"method": "HSE06", "charge": -1, "stable_for_fermi_levels_eV": [4.77, 5.39], "net_spin_μB": 1, "structure": "One In lies on a 7-fold site of Hf, with 7 O at 2.11 to 2.41 Å. One Ta lies on a 7-fold site of Hf, with 7 O at 2.01 to 2.22 Å. Those two atoms are 3.27 Å apart. Its largest moments, in μB, are 0.67 on Ta.", "energy_eV": {"HSE06": 15921.386}, "of_which_Kumagai_Oba_correction_eV": 0.254, "nearest_atoms": ["In -1.22 0.20 -1.07", "Ta 1.22 -0.20 1.07", "O -0.42 0.94 0.88", "O 0.05 -1.67 1.81", "O 0.58 -0.83 -0.75", "O -0.09 1.80 -1.84", "O 1.82 1.29 2.50", "O 2.83 -1.30 0.10", "O -1.94 -1.24 -2.53", "O 2.33 -1.22 2.70", "O 2.28 1.35 -0.12", "O -2.85 1.37 -0.08", "O -2.38 -1.35 0.13", "O -2.45 1.34 -2.80"], "next_state_found": {"method": "HSE06", "higher_by_eV": {"HSE06": 0.02}, "net_spin_μB": 1, "structure": "One In lies on a 7-fold site of Hf, with 7 O at 2.11 to 2.39 Å. One Ta lies on a 7-fold site of Hf, with 7 O at 1.96 to 2.26 Å. Those two atoms are 3.86 Å apart. Its largest moments, in μB, are 0.67 on Ta."}}, {"method": "HSE06", "charge": -2, "stable_for_fermi_levels_eV": [5.39, 5.69], "net_spin_μB": 2, "structure": "One Ta lies on a 7-fold site of Hf, with 7 O at 2.07 to 2.25 Å. One In lies on a 7-fold site of Hf, with 7 O at 2.09 to 2.44 Å. Those two atoms are 3.29 Å apart. Its largest moments, in μB, are 1.22 on Ta.", "energy_eV": {"HSE06": 15926.776}, "of_which_Kumagai_Oba_correction_eV": 0.679, "nearest_atoms": ["Ta 1.24 -0.20 1.06", "In -1.24 0.20 -1.06", "O -0.50 0.92 0.88", "O 0.53 -0.87 -0.77", "O -0.12 1.80 -1.85", "O -0.02 -1.72 1.80", "O -1.98 -1.23 -2.55", "O 1.81 1.35 2.54", "O 2.88 -1.31 0.04", "O 2.26 1.40 -0.14", "O -2.90 1.38 -0.10", "O 2.35 -1.24 2.71", "O -2.43 -1.35 0.11", "O -2.49 1.35 -2.82"], "next_state_found": {"method": "HSE06", "higher_by_eV": {"HSE06": 0.07}, "net_spin_μB": 2, "structure": "One Ta lies on a 7-fold site of Hf, with 7 O at 2.10 to 2.23 Å. One In lies on a 7-fold site of Hf, with 7 O at 2.11 to 2.36 Å. Those two atoms are 3.56 Å apart. Its largest moments, in μB, are 1.23 on Ta."}}, {"method": "HSE06", "charge": -3, "stable_for_fermi_levels_eV": null, "net_spin_μB": 1, "structure": "One Ta lies on a 7-fold site of Hf, with 7 O at 2.11 to 2.24 Å. One In lies on a 7-fold site of Hf, with 7 O at 2.09 to 2.50 Å. Those two atoms are 3.34 Å apart. Its largest moments, in μB, are 0.84 on Ta.", "energy_eV": {"HSE06": 15932.82}, "of_which_Kumagai_Oba_correction_eV": 1.231}, {"method": "HSE06", "charge": -4, "stable_for_fermi_levels_eV": null, "net_spin_μB": 0, "structure": "One Ta lies on a 7-fold site of Hf, with 7 O at 2.11 to 2.29 Å. One In lies on a 7-fold site of Hf, with 7 O at 2.07 to 2.60 Å. Those two atoms are 3.42 Å apart.", "energy_eV": {"HSE06": 15939.016}, "of_which_Kumagai_Oba_correction_eV": 2.03}], "search": {"charges_tried": [-4, -3, -2, -1, 0, 1, 2, 3], "r2SCAN_relaxations_in_the_small_cell": 416, "r2SCAN_relaxations_in_the_main_cell": 40, "HSE06_relaxations": 26}, "host_crystal": {"lattice": "relaxed in r²SCAN", "primitive_cell_Å": ["5.1140 0.0000 -0.0063", "0.0000 5.1815 0.0000", "-0.8642 0.0000 5.2243"], "atoms_Å": ["Hf 0.8923 0.2168 1.5230", "Hf 3.3574 4.9648 3.6950", "Hf 3.7896 2.8075 1.0828", "Hf 0.4602 2.3740 4.1351", "O -0.1845 3.8465 2.7241", "O 4.4343 1.3350 2.4938", "O 4.0022 1.2557 5.1060", "O 0.2476 3.9258 0.1120", "O 1.6318 0.8613 3.4243", "O 2.6180 4.3202 1.7937", "O 2.1859 3.4521 4.4058", "O 2.0639 1.7294 0.8121"], "static_permittivity_in_r2SCAN_xx_yy_zz": [19.8, 18.3, 15.0], "supercells": {"small": {"atoms": 96, "nearest_image_Å": 10.6}, "main": {"atoms": 144, "nearest_image_Å": 12.4, "matrix": [[-1, 2, -1], [1, 2, 1], [2, -1, -1]], "k_point": [0.23, -0.23, -0.208]}, "large": {"atoms": 288, "nearest_image_Å": 15.9}}}, "notes_on_the_results": {"notes_with_values_in_HSE06_unless_they_name_another_method": ["In_Hf(+1) has a state in which atoms of the host have joined or left their sites to take the further holes, which isn't counted. It would lie under the less positive charges for a Fermi level below 0.79 eV. The state that is given lies 0.66 eV above it.", "In_Hf(+2) has a state in which atoms of the host have joined or left their sites to take the further holes, which isn't counted. It would lie under the less positive charges for a Fermi level below 0.59 eV.", "In HSE06 the host traps a hole by itself, 0.10 eV from the band's edge, so a further one that a defect holds no more than 0.05 eV deeper isn't counted."]}, "run_times": ["search of many r²SCAN relaxations, four at a time, in the small cell, 11 runs (96 atoms): 1,885 to 3,800 s each on 16 vCPUs (AMD EPYC).", "r²SCAN relaxation, in the main cell, 42 runs: 79 to 846 s each on 8 vCPUs (AMD EPYC, Intel Xeon).", "HSE06 band edges, in the primitive cell (12 atoms): 17 s on 32 vCPUs (AMD EPYC).", "r²SCAN band edges, in the primitive cell, 2 runs (12 atoms): 8 to 42 s each on 32 vCPUs (AMD EPYC).", "HSE06 relaxation, in the main cell, 27 runs: 7 to 48 s each on one H100.", "r²SCAN relaxation, in the large cell: 94 s on 32 vCPUs (AMD EPYC).", "r²SCAN relaxation, in the large cell, 4 runs: 7 to 13 s each on one H100.", "PBE0 relaxation, in the main cell, 6 runs: 6 to 21 s each on one H100.", "PBE0 band edges, in the primitive cell (12 atoms): 15 s on 32 vCPUs (AMD EPYC)."]}